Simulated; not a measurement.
{"formula": "Co2Al5", "space_group": "P6_3/mmc", "property": "surface energy and work function", "of": {"face": "(1 0 -1 1)", "terminations": ["Al, with 2 Co at 0.31 Å beneath it as cut", "2 Al, with 2 Al at 0.18 Å and Al at 0.54 Å beneath it as cut"]}, "method": {"name": "r²SCAN on a slab", "program": "dft", "known_error": "In our r²SCAN tests, work functions were 0.2 eV too low on average and up to 0.7 (37 faces of 16 crystals), and five elements' mean surface energies within 21% of measurement; compounds' are untested."}, "notes": ["The slab has no spin, so any moment that Co would take up at the face is left out.", "The surface stress is rough: in our test on one face of a metal, it went from 0.8 to 1.9 N/m with the mesh and the thickness.", "The cut parts a slightly buckled plane of atoms, and a face that ends in the whole plane can have very different values.", "The cut breaks 35.5 Al–Al (2.60 to 3.08 Å), 23.6 Co–Al (2.32 to 2.66 Å) and 2.6 Co–Co (2.90 Å) bonds per nm², for the two new faces together.", "The slab's two sides differ, so its energy and stress are their means, and any pair of numbers is in the order of the terminations.", "The slab is bare and stoichiometric. A learned potential (PET-OMat) chose its cut and starting positions, from which r²SCAN relaxed it, with its middle held. A reconstruction may have been missed, and no other thickness was tried."], "values": {"mean_surface_energy_J_per_m2": 1.93, "work_function_eV": [4.6, 4.11], "mean_tensile_surface_stress_averaged_over_directions_N_per_m": 1.4, "outer_atoms_move_out_from_slab_middle_A": [{"Al": -0.32}, {"Al": -0.07}]}, "structure": {"cell": {"a": 7.613, "c": 7.519}, "sites": [["Co", "2c", "1/3", "2/3", 0.25], ["Co", "6h", 0.8731, 0.7462, 0.25], ["Al", "2a", 0, 0, 0], ["Al", "6h", 0.5318, 0.0636, 0.25], ["Al", "12k", 0.1939, 0.3878, 0.0609]], "relaxed_in": "r²SCAN", "starting_structure": "a measured one from the Crystallography Open Database", "slab": {"atoms": 84, "thickness_A": 14.9, "surface_cell": {"a": 7.61, "b": 10.7, "gamma": 69.2}}}, "ground_state": {"method": "r²SCAN", "program": "dft", "energy_above_hull_meV_per_atom": 0, "magnetic_order": "none"}, "notes_on_the_results": {"notes": ["Another cut of this face gives 1.93 J/m², as the mean of its two sides."]}, "run_times": {"this_property": ["The learned potential PET-OMat, first guess at the structure, which DFT may not use (28 atoms): 8 s on 4 vCPUs (AMD EPYC).", "The learned potential PET-OMat, screening and relaxations of candidate slabs, 4 runs: from 76 s (at most 112 atoms, 1 face) to 3.1 min (at most 112 atoms, 8 faces) on 16 vCPUs, summing to 8.7 min.", "r²SCAN relaxation in a fixed cell, 6 runs (cell with vacuum): from 2.1 min (56 atoms, 25 k-points, 4 steps) to 20 min (84 atoms, 25 k-points, 6 steps) on 16 vCPUs (AMD EPYC), summing to 60 min.", "r²SCAN single point, 10 runs: from 19 s (28 atoms, 576 k-points) to 12 min (112 atoms, 40 k-points, cell with vacuum) on 16 vCPUs, summing to 34 min.", "Together these used 27 vCPU-hours.", "These runs were for 6 cuts of its faces together."]}}